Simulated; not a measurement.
{"series": "Core levels after adsorption of the compounds MCl4 on hydroxylated monoclinic HfO₂(-111), with 2.3 terminal OH and 2.3 bridging OH per nm²", "what_changes": "the central atom M", "about": "These values are gathered from the members' own records, and the series may have further members that aren't given here. A pair of members is compared in the methods that have both. The methods disagree on it if two put it in opposite orders, each by more than any stated margin, and it's otherwise too close to tell if one is within that margin. Signs are counted likewise. A percentage is null where the mean size is within the margin. Agreement between methods doesn't show that they're right.", "quantities": [{"quantity": "shift of the named atom's line from the free molecule's, in eV", "methods_and_checks": ["Plane-wave PAW DFT in VASP 6.6.1, as the difference of total energies with and without a core hole, corrected on a surface for the hole's periodic images. Each functional takes the same structure, which r²SCAN+rVV10 in our DFT code relaxed, mostly from a learned potential's proposal. Each element's binding energies are tied to one measured line, so the functionals' agreement on their size shows little, and it's their changes between members that test them. The runs have a frozen core, and on our test molecules r²SCAN's 2p shifts of Al, Si, P and S were on average 6 to 7% larger than all-electron PySCF's, by up to 0.6 eV, and some metals' were off by as large a share or more. A small shift whose initial- and final-state parts nearly cancel can be off by a larger one. A member with unlike atoms of an element gives the sort that its note names. Unless the quantity names an element, that atom can be of another element from one member to the next, as the one that binds comes first. Outside metals each face has its own zero, its vacuum level, so a change of binding energy between faces includes that of their potentials, and spectra wouldn't show it as it stands. Members can differ in their site and coverage, and their own records have the known errors."], "members": [{"member": "SiCl4", "note": "2p3/2 of Si in SiCl4, bonded to 4 Cl, and to O of the surface; counted from free SiCl4's Si bonded to 4 Cl; its own record has a doubt; its sort is unchecked against measurements", "r²SCAN": -1.34, "HSE06": -1.3, "PBEsol": -1.4}, {"member": "TiCl4", "note": "2p3/2 of Ti in TiCl4, bonded to 4 Cl, and to O of the surface; counted from free TiCl4's Ti bonded to 4 Cl; its own record has a doubt; its sort is unchecked against measurements. Its energy was slow to settle, probably as electrons drifted into a level that the hole pulls down, so every functional's value may include some or all of that transfer.", "r²SCAN": -1.9, "HSE06": -1.72, "PBEsol": -1.94}, {"member": "GeCl4", "note": "3d5/2 of Ge in GeCl4, bonded to 4 Cl, and to 2 O of the surface; counted from free GeCl4's Ge bonded to 4 Cl; its sort is unchecked against measurements", "r²SCAN": -2.57, "HSE06": -2.5, "PBEsol": -2.59}, {"member": "ZrCl4", "note": "3d5/2 of Zr in ZrCl4, bonded to 4 Cl, and to 2 O of the surface; counted from free ZrCl4's Zr bonded to 4 Cl; its sort is unchecked against measurements", "r²SCAN": -1.97, "HSE06": -1.92, "PBEsol": -2.0}, {"member": "SnCl4", "note": "3d5/2 of Sn in SnCl4, bonded to 4 Cl, and to O of the surface; counted from free SnCl4's Sn bonded to 4 Cl; its sort is unchecked against measurements", "r²SCAN": -1.98, "HSE06": -1.93, "PBEsol": -2.03}, {"member": "HfCl4", "note": "4f7/2 of Hf in HfCl4, bonded to 4 Cl, and to 2 O of the surface; counted from free HfCl4's Hf bonded to 4 Cl; its own record has a doubt; its sort is unchecked against measurements", "r²SCAN": -2.26, "HSE06": -2.24, "PBEsol": -2.3}], "agreement": {"margin": 0.1, "all methods": {"on_each_member's_sign": {"agree": 6, "disagree": 0}, "on_each_pair's_order": {"agree": 12, "disagree": 0, "too_close_to_tell": 3}}, "HSE06 against r²SCAN": {"on_each_member's_sign": {"agree": 6, "disagree": 0}, "on_each_pair's_order": {"agree": 12, "disagree": 0, "too_close_to_tell": 3}, "mean_difference": 0.0683, "mean_absolute_difference_as_percent_of_the_mean_size": 3.4, "mean_absolute_difference_in_changes_between_members_as_percent_of_their_mean_size": 12.3}, "PBEsol against r²SCAN": {"on_each_member's_sign": {"agree": 6, "disagree": 0}, "on_each_pair's_order": {"agree": 12, "disagree": 0, "too_close_to_tell": 3}, "mean_difference": -0.04, "mean_absolute_difference_as_percent_of_the_mean_size": 2.0, "mean_absolute_difference_in_changes_between_members_as_percent_of_their_mean_size": 3.6}}}, {"quantity": "Cl 2p3/2 binding energy from the clean face's vacuum level, in eV", "methods_and_checks": ["Plane-wave PAW DFT in VASP 6.6.1, as the difference of total energies with and without a core hole, corrected on a surface for the hole's periodic images. Each functional takes the same structure, which r²SCAN+rVV10 in our DFT code relaxed, mostly from a learned potential's proposal. Each element's binding energies are tied to one measured line, so the functionals' agreement on their size shows little, and it's their changes between members that test them. The runs have a frozen core, and on our test molecules r²SCAN's 2p shifts of Al, Si, P and S were on average 6 to 7% larger than all-electron PySCF's, by up to 0.6 eV, and some metals' were off by as large a share or more. A small shift whose initial- and final-state parts nearly cancel can be off by a larger one. A member with unlike atoms of an element gives the sort that its note names. Unless the quantity names an element, that atom can be of another element from one member to the next, as the one that binds comes first. Outside metals each face has its own zero, its vacuum level, so a change of binding energy between faces includes that of their potentials, and spectra wouldn't show it as it stands. Members can differ in their site and coverage, and their own records have the known errors."], "members": [{"member": "SiCl4", "note": "2p3/2 of Cl in SiCl4, bonded to Si, and to Hf of the surface; the mean of 1 at 204.16 and 1 at 204.93 in r²SCAN; its own record has a doubt; its sort is unchecked against measurements", "r²SCAN": 204.54, "HSE06": 204.55, "PBEsol": 204.52}, {"member": "TiCl4", "note": "2p3/2 of Cl in TiCl4, bonded to Ti, and to Hf of the surface; its sort is unchecked against measurements", "r²SCAN": 203.88, "HSE06": 203.93, "PBEsol": 203.88}, {"member": "GeCl4", "note": "2p3/2 of Cl in GeCl4, bonded to Ge, and to Hf of the surface; its sort is unchecked against measurements", "r²SCAN": 203.77, "HSE06": 203.79, "PBEsol": 203.78}, {"member": "ZrCl4", "note": "2p3/2 of Cl in ZrCl4, bonded to Zr, and to 2 Hf of the surface; its sort is unchecked against measurements", "r²SCAN": 203.54, "HSE06": 203.55, "PBEsol": 203.57}, {"member": "SnCl4", "note": "2p3/2 of Cl in SnCl4, bonded to Sn, and to Hf of the surface; the mean of 1 at 204.03 and 1 at 204.69 in r²SCAN; its sort is unchecked against measurements", "r²SCAN": 204.36, "HSE06": 204.37, "PBEsol": 204.33}, {"member": "HfCl4", "note": "2p3/2 of Cl in HfCl4, bonded to Hf, and to Hf of the surface; its own record has a doubt; its sort is unchecked against measurements", "r²SCAN": 203.74, "HSE06": 203.76, "PBEsol": 203.75}], "agreement": {"margin": 0.1, "all methods": {"on_each_member's_sign": {"agree": 6, "disagree": 0}, "on_each_pair's_order": {"agree": 13, "disagree": 0, "too_close_to_tell": 2}}, "HSE06 against r²SCAN": {"on_each_member's_sign": {"agree": 6, "disagree": 0}, "on_each_pair's_order": {"agree": 14, "disagree": 0, "too_close_to_tell": 1}, "mean_difference": 0.02, "mean_absolute_difference_as_percent_of_the_mean_size": 0.0, "mean_absolute_difference_in_changes_between_members_as_percent_of_their_mean_size": 3.4}, "PBEsol against r²SCAN": {"on_each_member's_sign": {"agree": 6, "disagree": 0}, "on_each_pair's_order": {"agree": 13, "disagree": 0, "too_close_to_tell": 2}, "mean_difference": 0.0, "mean_absolute_difference_as_percent_of_the_mean_size": 0.0, "mean_absolute_difference_in_changes_between_members_as_percent_of_their_mean_size": 5.7}}}, {"quantity": "shift from the substrate's own line, of a surface atom that the species has changed, in eV", "methods_and_checks": ["Plane-wave PAW DFT in VASP 6.6.1, as the difference of total energies with and without a core hole, corrected on a surface for the hole's periodic images. Each functional takes the same structure, which r²SCAN+rVV10 in our DFT code relaxed, mostly from a learned potential's proposal. Each element's binding energies are tied to one measured line, so the functionals' agreement on their size shows little, and it's their changes between members that test them. The runs have a frozen core, and on our test molecules r²SCAN's 2p shifts of Al, Si, P and S were on average 6 to 7% larger than all-electron PySCF's, by up to 0.6 eV, and some metals' were off by as large a share or more. A small shift whose initial- and final-state parts nearly cancel can be off by a larger one. A member with unlike atoms of an element gives the sort that its note names. Unless the quantity names an element, that atom can be of another element from one member to the next, as the one that binds comes first. Outside metals each face has its own zero, its vacuum level, so a change of binding energy between faces includes that of their potentials, and spectra wouldn't show it as it stands. Members can differ in their site and coverage, and their own records have the known errors."], "members": [{"member": "SiCl4", "note": "4f7/2 of surface Hf bonded to 6 O, and to Cl of the species; its own record has a doubt; its sort is unchecked against measurements", "r²SCAN": 0.06, "HSE06": 0.07, "PBEsol": 0.05}, {"member": "TiCl4", "note": "4f7/2 of surface Hf bonded to 6 O, and to Cl of the species; its sort is unchecked against measurements", "r²SCAN": 0.01, "HSE06": 0.03, "PBEsol": 0.0}, {"member": "GeCl4", "note": "4f7/2 of surface Hf bonded to 6 O, and to Cl of the species; its sort is unchecked against measurements", "r²SCAN": 0.3, "HSE06": 0.33, "PBEsol": 0.27}, {"member": "ZrCl4", "note": "4f7/2 of surface Hf bonded to 6 O, and to Cl of the species; its sort is unchecked against measurements", "r²SCAN": 0.19, "HSE06": 0.21, "PBEsol": 0.18}, {"member": "SnCl4", "note": "4f7/2 of surface Hf bonded to 6 O, and to Cl of the species; its sort is unchecked against measurements", "r²SCAN": 0.0, "HSE06": 0.02, "PBEsol": -0.01}, {"member": "HfCl4", "note": "4f7/2 of surface Hf bonded to 6 O, and to Cl of the species; its own record has a doubt; its sort is unchecked against measurements", "r²SCAN": 0.18, "HSE06": 0.2, "PBEsol": 0.16}], "agreement": {"margin": 0.1, "all methods": {"on_each_member's_sign": {"agree": 3, "disagree": 0, "too_close_to_tell": 3}, "on_each_pair's_order": {"agree": 10, "disagree": 0, "too_close_to_tell": 5}}, "HSE06 against r²SCAN": {"on_each_member's_sign": {"agree": 3, "disagree": 0, "too_close_to_tell": 3}, "on_each_pair's_order": {"agree": 11, "disagree": 0, "too_close_to_tell": 4}, "mean_difference": 0.02, "mean_absolute_difference_as_percent_of_the_mean_size": 16.2, "mean_absolute_difference_in_changes_between_members_as_percent_of_their_mean_size": 4.6}, "PBEsol against r²SCAN": {"on_each_member's_sign": {"agree": 3, "disagree": 0, "too_close_to_tell": 3}, "on_each_pair's_order": {"agree": 10, "disagree": 0, "too_close_to_tell": 5}, "mean_difference": -0.015, "mean_absolute_difference_as_percent_of_the_mean_size": 12.2, "mean_absolute_difference_in_changes_between_members_as_percent_of_their_mean_size": 6.0}}}]}